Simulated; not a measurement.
{"material": "amorphous SiO₂/largely crystalline HfO₂ with an oxide layer of 75% Sn and 25% Ce", "family": "dipole layers between amorphous silica and largely crystalline hafnia", "design": {"dopant": "Sn", "codopant": "Ce", "share": 25}, "added_cations_1e14_per_cm2": {"Ce": 1.81, "Sn": 5.44}, "method": "Learned potentials made this structure. NEP89 quenched the two films, and PET-MAD relaxed them, and then, with every mass set to 25 u, melted the middle of the stack at 5000 K, held it at 3200 K for 4.5 ps, cooled it to 1400 K in 9 ps and then to 100 K, and relaxed it. r²SCAN at 500 eV (PAW, Γ point, dipole correction) then relaxed it for up to 12 steps, towards 0.12 eV/Å. Atoms tagged 0 stayed where the potentials put them, and those tagged 2 moved as one body. The undoped stacks' and crystalline oxides' values were calculated beforehand in the DFT code, with the same PAW files. A threshold shift is the vacuum step of a blank, which is the same stack with a layer of HfO₂, less this stack's.", "check_against_measurements": "This method missed its check: for six elements, differences between mean shifts were 0.32 V off, where 0.25 was allowed and predicting no change gives 0.44. That supports a large change's direction, and not its size. The other quantities are unchecked. No measured shift was compared for Ce. No measured shift was compared for Sn.", "limits": "There is no silicon channel, gate metal or fixed charge, and the layer was put at the interface by hand. The potentials have no explicit long-range electrostatics. PET-MAD's energies favour large dipoles more than r²SCAN's do, so it probably exaggerates differences between layers. The slab's free faces can set its gap. The melt's height is fixed by an assumed volume for each oxide, which the added thickness mostly repeats.", "note": "This is one small glass. Its step scatters from glass to glass by 0.6 to 1.2 V, depending on the layer, so only the mean of many is a prediction. A state's shares are as the DFT code divides it among the atoms, and another division would give other shares.", "zero_of_the_shifts": "The blank only adds HfO₂ to HfO₂, which should shift nothing, yet its vacuum step lies 0.26 ± 0.05 V from that of the stack with no layer, for an unknown cause. So the zero of these shifts is unsure by about that much, and those from the blank were mostly more negative than the measured ones. This layer's mean shift is negative from the blank and positive from the stack with no layer, so the calculation doesn't show which way it moves a threshold.", "threshold_shift_of_all_cells_V": {"mean": -0.17, "standard_error": 0.061, "cells": 120, "mean_from_the_stack_with_no_layer": 0.108}, "r2SCAN": {"vacuum_step_hafnia_less_silica_eV": -1.386, "slab_gap_eV": 1.655, "highest_filled_state_shares": {"O": 0.94, "Si": 0.02, "Hf": 0.01, "Sn": 0.01, "Ce": 0.02}, "lowest_empty_state_shares": {"O": 0.03, "Si": 0.0, "Hf": 0.0, "Sn": 0.0, "Ce": 0.96}, "threshold_shift_V": -0.436, "largest_force_left_eV_per_angstrom": 0.115, "dopants": {"Ce": {"effective_coordination_number": 3.86, "oxygen_bond_angstrom": 2.158, "share_of_its_oxygens_on_Si": 0.5, "share_of_its_oxygens_on_Hf": 0.2}, "Sn": {"effective_coordination_number": 4.7, "oxygen_bond_angstrom": 2.006, "share_of_its_oxygens_on_Si": 0.42, "share_of_its_oxygens_on_Hf": 0.42}}, "Si_O_Si_bridges": 40, "oxygens_on_one_Si": 16, "O_O_bonds": 0}, "structure_from_the_learned_potentials": {"cell_angstrom": [10.5, 10.5, 29.0], "elements": "O O Si O O O O O O Si Si Si Si O O Si O Si O O O Si Si O O Si O O Si O O O O Si O Si Si O O Si O O O O O O O O Si O O O Si O O O O Si Si Si Si O Si Si O O O O O Si O O Hf O O Hf O Hf Hf O O O Hf Hf O O Hf O Hf O Hf O O O Hf O Hf O O O O O Hf O O O O O O O O O O O O O O O O Hf O O Hf Hf O O O Hf O O Hf Hf O O O Hf O O Hf Hf O Hf Hf Hf O Sn O O O Ce O O O Ce O O O O Sn O O Sn Sn O O Sn Sn O", "tags": "110010010100100011101110111010101001111001101001011001010110000100111010212121212121211122222212111112212222111211112111111211222211222212212122111111111111111111111111", "positions_angstrom": [[3.398, 2.012, 11.554], [4.498, 8.51, 9.719], [0.344, 5.976, 6.022], [9.718, 9.804, 5.21], [3.54, 4.046, 9.947], [4.152, 6.838, 7.709], [7.251, 0.693, 5.095], [8.702, 5.028, 14.349], [0.529, 8.757, 7.329], [9.098, 8.274, 10.534], [0.458, 9.596, 8.701], [3.5, 6.407, 6.282], [7.404, 5.794, 10.386], [6.832, 5.11, 6.572], [0.654, 3.058, 7.753], [5.507, 4.121, 6.44], [7.104, 0.016, 9.534], [8.45, 4.143, 12.963], [8.133, 5.458, 9.0], [6.113, 8.684, 7.714], [1.253, 2.659, 10.244], [5.119, 3.982, 9.561], [2.018, 4.973, 13.688], [4.323, 5.068, 5.825], [10.392, 7.39, 10.976], [1.3, 8.22, 11.268], [2.178, 4.344, 12.169], [5.189, 3.599, 7.948], [0.297, 2.058, 9.093], [5.562, 2.706, 5.568], [7.731, 7.395, 10.586], [8.28, 10.356, 7.298], [5.305, 8.256, 12.249], [6.818, 10.139, 7.981], [4.544, 0.043, 5.178], [3.476, 0.703, 12.533], [2.556, 3.304, 11.003], [3.317, 9.889, 11.622], [9.475, 9.041, 9.167], [5.759, 1.071, 5.732], [3.595, 9.379, 7.329], [3.328, 5.46, 14.502], [5.877, 2.836, 10.414], [9.48, 6.137, 6.951], [5.052, 0.612, 13.012], [8.721, 3.647, 7.302], [3.735, 7.748, 5.32], [1.432, 9.172, 9.912], [0.486, 8.895, 5.695], [9.36, 1.597, 9.894], [2.621, 9.23, 15.526], [1.92, 6.02, 6.499], [4.563, 8.34, 8.133], [8.772, 9.667, 11.391], [1.916, 9.595, 5.25], [5.849, 5.395, 10.084], [0.292, 7.362, 5.125], [4.042, 8.47, 11.273], [2.667, 9.167, 17.1], [8.717, 0.44, 5.826], [3.476, 9.358, 5.7], [0.119, 4.393, 5.543], [10.071, 3.192, 6.537], [8.238, 0.578, 10.571], [9.642, 1.796, 5.825], [0.574, 0.648, 8.325], [2.736, 7.455, 11.376], [0.896, 8.955, 12.628], [7.453, 1.085, 11.89], [8.234, 5.179, 7.439], [9.775, 3.22, 12.828], [5.866, 0.78, 7.328], [6.609, 5.926, 22.379], [3.342, 2.222, 16.321], [4.86, 7.04, 22.088], [8.216, 4.515, 16.402], [6.608, 4.554, 23.851], [4.88, 4.401, 19.794], [1.361, 3.263, 23.479], [8.354, 3.227, 18.133], [3.111, 4.554, 23.85], [6.628, 0.235, 20.304], [8.36, 8.513, 23.475], [3.244, 1.887, 18.285], [1.362, 9.768, 21.892], [6.721, 5.907, 16.439], [8.337, 4.338, 19.88], [10.107, 5.707, 20.195], [3.109, 5.926, 22.376], [3.109, 9.804, 23.851], [10.11, 0.68, 22.375], [10.11, 4.556, 23.852], [3.11, 2.113, 23.905], [6.61, 7.363, 23.904], [1.34, 9.662, 19.734], [1.361, 4.518, 21.895], [10.162, 6.861, 18.372], [10.17, 8.423, 19.749], [1.602, 3.701, 14.65], [5.011, 0.695, 18.303], [7.41, 9.917, 15.147], [8.358, 4.518, 21.896], [8.36, 3.262, 23.478], [3.026, 8.423, 20.058], [10.11, 2.115, 23.903], [3.109, 7.362, 23.901], [4.86, 1.791, 22.088], [10.11, 7.366, 23.903], [8.042, 0.577, 18.072], [3.115, 5.66, 20.318], [4.045, 8.509, 17.698], [8.358, 9.768, 21.891], [10.107, 0.457, 20.033], [1.317, 2.664, 18.279], [10.448, 0.186, 17.26], [8.318, 7.749, 13.541], [8.359, 7.042, 22.087], [3.15, 3.212, 19.92], [8.389, 5.716, 18.359], [6.526, 2.108, 18.062], [2.341, 10.487, 17.984], [6.615, 5.691, 20.212], [9.97, 1.907, 18.187], [6.609, 0.677, 22.378], [3.093, 0.486, 20.253], [6.572, 3.136, 19.862], [10.109, 9.806, 23.844], [1.361, 8.513, 23.475], [4.859, 9.764, 21.894], [1.361, 1.794, 22.088], [8.319, 9.69, 19.613], [1.325, 4.169, 19.804], [4.861, 4.516, 21.893], [6.611, 2.113, 23.904], [6.61, 9.804, 23.85], [4.86, 8.51, 23.477], [10.038, 3.161, 19.965], [8.36, 1.794, 22.087], [3.109, 0.677, 22.379], [3.036, 6.908, 18.744], [1.359, 7.043, 22.086], [4.812, 9.768, 19.72], [10.109, 5.928, 22.379], [4.861, 3.262, 23.477], [1.411, 5.659, 18.371], [8.973, 9.818, 16.307], [4.776, 5.969, 18.38], [8.554, 8.373, 17.785], [6.688, 3.067, 16.283], [4.411, 3.799, 15.518], [7.173, 3.317, 13.416], [9.712, 2.895, 16.218], [8.108, 5.019, 11.629], [7.007, 9.308, 13.148], [4.603, 3.169, 13.639], [9.794, 6.093, 16.411], [10.156, 0.596, 14.539], [0.872, 6.127, 13.604], [0.096, 2.509, 14.49], [2.285, 0.84, 13.613], [4.803, 3.307, 18.054], [6.64, 6.851, 18.178], [1.181, 9.825, 14.323], [1.506, 8.171, 17.854], [6.455, 8.453, 19.325], [9.781, 6.803, 14.525], [5.883, 2.338, 12.329], [10.336, 8.598, 15.315]]}, "structure_after_r2SCAN": {"cell_angstrom": [10.5, 10.5, 29.0], "elements": "O O Si O O O O O O Si Si Si Si O O Si O Si O O O Si Si O O Si O O Si O O O O Si O Si Si O O Si O O O O O O O O Si O O O Si O O O O Si Si Si Si O Si Si O O O O O Si O O Hf O O Hf O Hf Hf O O O Hf Hf O O Hf O Hf O Hf O O O Hf O Hf O O O O O Hf O O O O O O O O O O O O O O O O Hf O O Hf Hf O O O Hf O O Hf Hf O O O Hf O O Hf Hf O Hf Hf Hf O Sn O O O Ce O O O Ce O O O O Sn O O Sn Sn O O Sn Sn O", "tags": "110010010100100011101110111010101001111001101001011001010110000100111010212121212121211122222212111112212222111211112111111211222211222212212122111111111111111111111111", "positions_angstrom": [[3.406, 2.207, 11.421], [4.444, 8.53, 9.716], [0.344, 5.976, 6.022], [9.718, 9.804, 5.21], [3.472, 4.194, 9.816], [4.152, 6.838, 7.709], [7.251, 0.693, 5.095], [8.563, 5.397, 14.212], [0.529, 8.757, 7.329], [9.025, 8.374, 10.532], [0.458, 9.596, 8.701], [3.5, 6.407, 6.282], [7.294, 5.938, 10.29], [6.832, 5.11, 6.572], [0.654, 3.058, 7.753], [5.507, 4.121, 6.44], [7.065, 0.048, 9.527], [8.392, 4.397, 12.9], [8.109, 5.493, 8.989], [6.113, 8.684, 7.714], [1.206, 2.717, 10.22], [5.066, 4.117, 9.505], [1.95, 5.296, 13.45], [4.323, 5.068, 5.825], [10.297, 7.479, 11.019], [1.216, 8.292, 11.283], [2.072, 4.548, 11.991], [5.189, 3.599, 7.948], [0.285, 2.07, 9.068], [5.562, 2.706, 5.568], [7.644, 7.53, 10.478], [8.28, 10.356, 7.298], [5.211, 8.395, 12.254], [6.818, 10.139, 7.981], [4.544, 0.043, 5.178], [3.441, 0.909, 12.394], [2.504, 3.458, 10.886], [3.298, 10.055, 11.541], [9.467, 9.086, 9.162], [5.759, 1.071, 5.732], [3.595, 9.379, 7.329], [3.286, 5.84, 14.159], [5.867, 3.058, 10.417], [9.48, 6.137, 6.951], [4.989, 0.838, 12.952], [8.721, 3.647, 7.302], [3.735, 7.748, 5.32], [1.429, 9.164, 9.898], [0.486, 8.895, 5.695], [9.328, 1.655, 9.841], [2.539, 9.638, 15.342], [1.92, 6.02, 6.499], [4.563, 8.34, 8.133], [8.72, 9.784, 11.36], [1.916, 9.595, 5.25], [5.747, 5.579, 9.933], [0.292, 7.362, 5.125], [3.963, 8.592, 11.258], [2.552, 9.655, 16.918], [8.717, 0.44, 5.826], [3.476, 9.358, 5.7], [0.119, 4.393, 5.543], [10.071, 3.192, 6.537], [8.198, 0.669, 10.525], [9.642, 1.796, 5.825], [0.574, 0.648, 8.325], [2.67, 7.577, 11.46], [0.797, 9.152, 12.565], [7.388, 1.211, 11.813], [8.234, 5.179, 7.439], [9.81, 3.632, 12.734], [5.866, 0.78, 7.328], [6.44, 6.464, 22.159], [3.179, 2.594, 16.146], [4.691, 7.577, 21.868], [8.03, 4.986, 16.224], [6.438, 5.091, 23.631], [4.699, 4.91, 19.58], [1.192, 3.8, 23.259], [8.193, 3.704, 17.952], [2.942, 5.091, 23.63], [6.47, 0.773, 20.074], [8.191, 9.05, 23.255], [3.082, 2.371, 18.126], [1.193, 10.306, 21.672], [6.602, 6.438, 16.245], [8.186, 4.839, 19.673], [9.943, 6.221, 19.98], [2.94, 6.464, 22.156], [2.94, 10.341, 23.631], [9.941, 1.217, 22.155], [9.941, 5.094, 23.632], [2.941, 2.65, 23.686], [6.441, 7.9, 23.684], [1.157, 10.183, 19.51], [1.192, 5.055, 21.675], [10.017, 7.349, 18.171], [10.025, 8.933, 19.529], [1.605, 4.077, 14.52], [4.857, 1.189, 18.104], [7.339, 10.293, 14.984], [8.189, 5.055, 21.676], [8.191, 3.8, 23.258], [2.85, 8.947, 19.871], [9.941, 2.652, 23.683], [2.94, 7.9, 23.681], [4.691, 2.329, 21.868], [9.941, 7.903, 23.683], [7.892, 1.07, 17.86], [2.956, 6.178, 20.11], [3.93, 9.025, 17.542], [8.189, 10.305, 21.671], [9.94, 0.98, 19.851], [1.163, 3.156, 18.101], [10.316, 0.616, 17.176], [8.24, 8.033, 13.397], [8.19, 7.58, 21.867], [2.985, 3.731, 19.752], [8.24, 6.205, 18.155], [6.362, 2.596, 17.9], [2.215, 10.976, 17.779], [6.453, 6.235, 19.975], [9.813, 2.399, 18.016], [6.44, 1.214, 22.158], [2.936, 1.021, 20.027], [6.4, 3.67, 19.665], [9.94, 10.343, 23.624], [1.192, 9.05, 23.255], [4.69, 10.302, 21.674], [1.192, 2.332, 21.868], [8.145, 10.199, 19.404], [1.169, 4.675, 19.603], [4.692, 5.053, 21.673], [6.442, 2.65, 23.684], [6.441, 10.341, 23.63], [4.691, 9.048, 23.257], [9.879, 3.672, 19.777], [8.19, 2.331, 21.867], [2.94, 1.214, 22.159], [2.881, 7.427, 18.565], [1.19, 7.58, 21.866], [4.646, 10.269, 19.506], [9.94, 6.466, 22.159], [4.692, 3.799, 23.257], [1.273, 6.162, 18.17], [8.897, 10.256, 16.136], [4.611, 6.479, 18.16], [8.405, 8.845, 17.598], [6.504, 3.576, 16.13], [4.214, 4.187, 15.322], [7.284, 3.382, 13.411], [9.588, 3.331, 16.06], [7.907, 5.19, 11.58], [6.862, 9.554, 13.055], [4.62, 3.515, 13.458], [9.688, 6.514, 16.234], [10.099, 0.999, 14.433], [0.765, 6.409, 13.405], [0.065, 2.907, 14.406], [2.202, 1.129, 13.403], [4.615, 3.794, 17.864], [6.489, 7.333, 18.008], [1.072, 10.184, 14.156], [1.378, 8.668, 17.644], [6.305, 8.97, 19.121], [9.728, 7.166, 14.352], [5.904, 2.544, 12.309], [10.23, 8.986, 15.169]]}, "run_times": ["melt and quench of 2 cells with the learned potential PET-MAD, 64 runs (168 atoms): 2,030 to 7,468 s each on 4 vCPUs (AMD EPYC, Intel Xeon).", "r²SCAN relaxation, 128 runs (168 atoms): 374 to 7,427 s each on 16 vCPUs (AMD EPYC, Intel Xeon).", "HSE06 single point, 3 runs (168 atoms): 549 to 1,929 s each on 16 vCPUs (AMD EPYC, Intel Xeon)."]}